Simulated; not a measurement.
{"series": "the vacancy at site 85 in a stack of Al₀.₂₅Ga₀.₇₅N on GaN(0001), and in stacks of the same bonding, by the barrier's share of Al", "what_changes": "the barrier's share of Al", "about": "These values are gathered from the members' own records, and the series may have further members that aren't given here. A pair of members is compared in the methods that have both. The methods disagree on it if two put it in opposite orders, each by more than any stated margin, and it's otherwise too close to tell if one is within that margin. Signs are counted likewise. A percentage is null where the mean size is within the margin. Agreement between methods doesn't show that they're right.", "quantities": [{"quantity": "the level +4/+3, in eV over the valence edge that each member names", "methods_and_checks": ["Plane-wave PAW DFT, with waves that fade out about a cutoff of 510 eV and end at 561, the one k-point (¼, ¼, ¼) and 0.01 eV of Gaussian smearing. The meta-GGA r²SCAN and the screened hybrid HSE06 each relaxed all the atoms, at a fixed lattice. Each cell is a periodic stack of 200 to 350 atoms or so, and a charge's images are corrected for in a model of layered dielectrics. Each charge has the lowest form that a search found near that site with the charge kept at the defect. Where a level lies outside the stack's gap, one of its charges is only metastable, and may lie several eV over a form that gives its carrier to the bands. A layer's band edges are calculated apart, in the same functional on a k-mesh, and lined up by the potential at its inner atoms. They are the bulk material's, and lack a thin layer's confinement, though a monolayer's are those of the lone sheet. A crystal's have r²SCAN's shift from spin–orbit coupling, which nothing else has, and a glass's lie in the tails of its bands. Against 10 measured levels of dangling bonds at Si and SiC under SiO₂, HSE06 was 0.58 eV off on average (28% of the gap). That failed our check, as it did no better between like cases than predicting no change. On Si its +1/0 levels were on average 0.31 eV too low (28%), and its 0/−1 levels 0.13 eV too high (12%). On SiC those of a C adatom over a second-layer C, which may not be the measured centre, were 2.01 eV too high (62%). Against 46 measured levels of main-group defects in bulk crystals, placed in the middle of such stacks' channels, HSE06 gave a value for 43, and was 0.13 eV off on average (7% of the gap). That missed our marks, but beat predicting no change between like cases. Against 24 measured levels of transition metals placed likewise, HSE06 was 0.18 eV off on average (13% of the gap). That passed our check. Against 7 measured valence offsets of heterojunctions, HSE06 was 0.12 eV off on average (23% of their size). That missed our marks, but beat predicting no change between like cases. HSE06's isotropic hyperfine couplings were a median of 22% from 9 measured ones. That missed our marks, but beat predicting no change between like cases."], "members": [{"member": "25%: a vacancy of Ga, 6.2 Å into the GaN from interface 1, the Ga face, (0001), of GaN under Al₀.₂₅Ga₀.₇₅N (at Ga85, which was bonded to four N), from the valence edge of GaN", "note": "In HSE06's charge +4, +3 and +2 a neighbouring N has moved into the vacant site and left its own, which makes another defect. So a level between such a charge and another joins two different defects. In charge +3 the atoms ended in different forms in HSE06 and r²SCAN, so part of their difference is one of structure. ", "HSE06": 0.09, "HISS": 0.69, "TASK": -0.24, "r²SCAN": -0.4}, {"member": "50%: a vacancy of Ga, 6.2 Å into the GaN from interface 1, the Ga face, (0001), of GaN under Al₀.₅Ga₀.₅N (at Ga85, which was bonded to four N), from the valence edge of GaN", "note": "In HSE06's charge +4, +3 and +2 a neighbouring N has moved into the vacant site and left its own, which makes another defect. So a level between such a charge and another joins two different defects. In charge +4 and +3 the atoms ended in different forms in HSE06 and r²SCAN, so part of their difference is one of structure. ", "HSE06": 0.18, "HISS": 0.55, "TASK": -0.39, "r²SCAN": -0.4}], "agreement": {"margin": 0.05, "HISS against HSE06": {"on_each_member's_sign": {"agree": 2, "disagree": 0}, "on_each_pair's_order": {"agree": 0, "disagree": 1}, "mean_difference": 0.485, "mean_absolute_difference_as_percent_of_the_mean_size": 359.3, "mean_absolute_difference_in_changes_between_members_as_percent_of_their_mean_size": 255.6}, "TASK against HSE06": {"on_each_member's_sign": {"agree": 0, "disagree": 2}, "on_each_pair's_order": {"agree": 0, "disagree": 1}, "mean_difference": -0.45, "mean_absolute_difference_as_percent_of_the_mean_size": 333.3, "mean_absolute_difference_in_changes_between_members_as_percent_of_their_mean_size": 266.7}, "r²SCAN against HSE06": {"on_each_member's_sign": {"agree": 0, "disagree": 2}, "on_each_pair's_order": {"agree": 0, "disagree": 0, "too_close_to_tell": 1}, "mean_difference": -0.535, "mean_absolute_difference_as_percent_of_the_mean_size": 396.3, "mean_absolute_difference_in_changes_between_members_as_percent_of_their_mean_size": 100.0}}}, {"quantity": "the level +3/+2, in eV over the valence edge that each member names", "methods_and_checks": ["Plane-wave PAW DFT, with waves that fade out about a cutoff of 510 eV and end at 561, the one k-point (¼, ¼, ¼) and 0.01 eV of Gaussian smearing. The meta-GGA r²SCAN and the screened hybrid HSE06 each relaxed all the atoms, at a fixed lattice. Each cell is a periodic stack of 200 to 350 atoms or so, and a charge's images are corrected for in a model of layered dielectrics. Each charge has the lowest form that a search found near that site with the charge kept at the defect. Where a level lies outside the stack's gap, one of its charges is only metastable, and may lie several eV over a form that gives its carrier to the bands. A layer's band edges are calculated apart, in the same functional on a k-mesh, and lined up by the potential at its inner atoms. They are the bulk material's, and lack a thin layer's confinement, though a monolayer's are those of the lone sheet. A crystal's have r²SCAN's shift from spin–orbit coupling, which nothing else has, and a glass's lie in the tails of its bands. Against 10 measured levels of dangling bonds at Si and SiC under SiO₂, HSE06 was 0.58 eV off on average (28% of the gap). That failed our check, as it did no better between like cases than predicting no change. On Si its +1/0 levels were on average 0.31 eV too low (28%), and its 0/−1 levels 0.13 eV too high (12%). On SiC those of a C adatom over a second-layer C, which may not be the measured centre, were 2.01 eV too high (62%). Against 46 measured levels of main-group defects in bulk crystals, placed in the middle of such stacks' channels, HSE06 gave a value for 43, and was 0.13 eV off on average (7% of the gap). That missed our marks, but beat predicting no change between like cases. Against 24 measured levels of transition metals placed likewise, HSE06 was 0.18 eV off on average (13% of the gap). That passed our check. Against 7 measured valence offsets of heterojunctions, HSE06 was 0.12 eV off on average (23% of their size). That missed our marks, but beat predicting no change between like cases. HSE06's isotropic hyperfine couplings were a median of 22% from 9 measured ones. That missed our marks, but beat predicting no change between like cases."], "members": [{"member": "25%: a vacancy of Ga, 6.2 Å into the GaN from interface 1, the Ga face, (0001), of GaN under Al₀.₂₅Ga₀.₇₅N (at Ga85, which was bonded to four N), from the valence edge of GaN", "note": "In HSE06 these two charges are never the lowest together. In HSE06's charge +4, +3 and +2 a neighbouring N has moved into the vacant site and left its own, which makes another defect. So a level between such a charge and another joins two different defects. In charge +3 the atoms ended in different forms in HSE06 and r²SCAN, so part of their difference is one of structure. ", "HSE06": 0.89, "HISS": 1.36, "TASK": 0.42, "r²SCAN": 0.33}, {"member": "50%: a vacancy of Ga, 6.2 Å into the GaN from interface 1, the Ga face, (0001), of GaN under Al₀.₅Ga₀.₅N (at Ga85, which was bonded to four N), from the valence edge of GaN", "note": "In HSE06 these two charges are never the lowest together. In HSE06's charge +4, +3 and +2 a neighbouring N has moved into the vacant site and left its own, which makes another defect. So a level between such a charge and another joins two different defects. In charge +4 and +3 the atoms ended in different forms in HSE06 and r²SCAN, so part of their difference is one of structure. ", "HSE06": 0.92, "HISS": 1.38, "TASK": 0.44, "r²SCAN": 0.33}], "agreement": {"margin": 0.05, "HISS against HSE06": {"on_each_member's_sign": {"agree": 2, "disagree": 0}, "on_each_pair's_order": {"agree": 0, "disagree": 0, "too_close_to_tell": 1}, "mean_difference": 0.465, "mean_absolute_difference_as_percent_of_the_mean_size": 51.4, "mean_absolute_difference_in_changes_between_members_as_percent_of_their_mean_size": null}, "TASK against HSE06": {"on_each_member's_sign": {"agree": 2, "disagree": 0}, "on_each_pair's_order": {"agree": 0, "disagree": 0, "too_close_to_tell": 1}, "mean_difference": -0.475, "mean_absolute_difference_as_percent_of_the_mean_size": 52.5, "mean_absolute_difference_in_changes_between_members_as_percent_of_their_mean_size": null}, "r²SCAN against HSE06": {"on_each_member's_sign": {"agree": 2, "disagree": 0}, "on_each_pair's_order": {"agree": 0, "disagree": 0, "too_close_to_tell": 1}, "mean_difference": -0.575, "mean_absolute_difference_as_percent_of_the_mean_size": 63.5, "mean_absolute_difference_in_changes_between_members_as_percent_of_their_mean_size": null}}}, {"quantity": "the level +3/0, in eV over the valence edge that each member names", "methods_and_checks": ["Plane-wave PAW DFT, with waves that fade out about a cutoff of 510 eV and end at 561, the one k-point (¼, ¼, ¼) and 0.01 eV of Gaussian smearing. The meta-GGA r²SCAN and the screened hybrid HSE06 each relaxed all the atoms, at a fixed lattice. Each cell is a periodic stack of 200 to 350 atoms or so, and a charge's images are corrected for in a model of layered dielectrics. Each charge has the lowest form that a search found near that site with the charge kept at the defect. Where a level lies outside the stack's gap, one of its charges is only metastable, and may lie several eV over a form that gives its carrier to the bands. A layer's band edges are calculated apart, in the same functional on a k-mesh, and lined up by the potential at its inner atoms. They are the bulk material's, and lack a thin layer's confinement, though a monolayer's are those of the lone sheet. A crystal's have r²SCAN's shift from spin–orbit coupling, which nothing else has, and a glass's lie in the tails of its bands. Against 10 measured levels of dangling bonds at Si and SiC under SiO₂, HSE06 was 0.58 eV off on average (28% of the gap). That failed our check, as it did no better between like cases than predicting no change. On Si its +1/0 levels were on average 0.31 eV too low (28%), and its 0/−1 levels 0.13 eV too high (12%). On SiC those of a C adatom over a second-layer C, which may not be the measured centre, were 2.01 eV too high (62%). Against 46 measured levels of main-group defects in bulk crystals, placed in the middle of such stacks' channels, HSE06 gave a value for 43, and was 0.13 eV off on average (7% of the gap). That missed our marks, but beat predicting no change between like cases. Against 24 measured levels of transition metals placed likewise, HSE06 was 0.18 eV off on average (13% of the gap). That passed our check. Against 7 measured valence offsets of heterojunctions, HSE06 was 0.12 eV off on average (23% of their size). That missed our marks, but beat predicting no change between like cases. HSE06's isotropic hyperfine couplings were a median of 22% from 9 measured ones. That missed our marks, but beat predicting no change between like cases."], "members": [{"member": "25%: a vacancy of Ga, 6.2 Å into the GaN from interface 1, the Ga face, (0001), of GaN under Al₀.₂₅Ga₀.₇₅N (at Ga85, which was bonded to four N), from the valence edge of GaN", "note": "In HSE06's charge +4, +3 and +2 a neighbouring N has moved into the vacant site and left its own, which makes another defect. So a level between such a charge and another joins two different defects. In charge +3 the atoms ended in different forms in HSE06 and r²SCAN, so part of their difference is one of structure. ", "HSE06": 0.86, "HISS": 1.01, "TASK": 0.05, "r²SCAN": 0.12}, {"member": "50%: a vacancy of Ga, 6.2 Å into the GaN from interface 1, the Ga face, (0001), of GaN under Al₀.₅Ga₀.₅N (at Ga85, which was bonded to four N), from the valence edge of GaN", "note": "In HSE06's charge +4, +3 and +2 a neighbouring N has moved into the vacant site and left its own, which makes another defect. So a level between such a charge and another joins two different defects. In charge +4 and +3 the atoms ended in different forms in HSE06 and r²SCAN, so part of their difference is one of structure. ", "HSE06": 0.85, "HISS": 0.99, "TASK": 0.07, "r²SCAN": 0.11}], "agreement": {"margin": 0.05, "HISS against HSE06": {"on_each_member's_sign": {"agree": 2, "disagree": 0}, "on_each_pair's_order": {"agree": 0, "disagree": 0, "too_close_to_tell": 1}, "mean_difference": 0.145, "mean_absolute_difference_as_percent_of_the_mean_size": 17.0, "mean_absolute_difference_in_changes_between_members_as_percent_of_their_mean_size": null}, "TASK against HSE06": {"on_each_member's_sign": {"agree": 1, "disagree": 0, "too_close_to_tell": 1}, "on_each_pair's_order": {"agree": 0, "disagree": 0, "too_close_to_tell": 1}, "mean_difference": -0.795, "mean_absolute_difference_as_percent_of_the_mean_size": 93.0, "mean_absolute_difference_in_changes_between_members_as_percent_of_their_mean_size": null}, "r²SCAN against HSE06": {"on_each_member's_sign": {"agree": 2, "disagree": 0}, "on_each_pair's_order": {"agree": 0, "disagree": 0, "too_close_to_tell": 1}, "mean_difference": -0.74, "mean_absolute_difference_as_percent_of_the_mean_size": 86.5, "mean_absolute_difference_in_changes_between_members_as_percent_of_their_mean_size": null}}}, {"quantity": "the level +2/+1, in eV over the valence edge that each member names", "methods_and_checks": ["Plane-wave PAW DFT, with waves that fade out about a cutoff of 510 eV and end at 561, the one k-point (¼, ¼, ¼) and 0.01 eV of Gaussian smearing. The meta-GGA r²SCAN and the screened hybrid HSE06 each relaxed all the atoms, at a fixed lattice. Each cell is a periodic stack of 200 to 350 atoms or so, and a charge's images are corrected for in a model of layered dielectrics. Each charge has the lowest form that a search found near that site with the charge kept at the defect. Where a level lies outside the stack's gap, one of its charges is only metastable, and may lie several eV over a form that gives its carrier to the bands. A layer's band edges are calculated apart, in the same functional on a k-mesh, and lined up by the potential at its inner atoms. They are the bulk material's, and lack a thin layer's confinement, though a monolayer's are those of the lone sheet. A crystal's have r²SCAN's shift from spin–orbit coupling, which nothing else has, and a glass's lie in the tails of its bands. Against 10 measured levels of dangling bonds at Si and SiC under SiO₂, HSE06 was 0.58 eV off on average (28% of the gap). That failed our check, as it did no better between like cases than predicting no change. On Si its +1/0 levels were on average 0.31 eV too low (28%), and its 0/−1 levels 0.13 eV too high (12%). On SiC those of a C adatom over a second-layer C, which may not be the measured centre, were 2.01 eV too high (62%). Against 46 measured levels of main-group defects in bulk crystals, placed in the middle of such stacks' channels, HSE06 gave a value for 43, and was 0.13 eV off on average (7% of the gap). That missed our marks, but beat predicting no change between like cases. Against 24 measured levels of transition metals placed likewise, HSE06 was 0.18 eV off on average (13% of the gap). That passed our check. Against 7 measured valence offsets of heterojunctions, HSE06 was 0.12 eV off on average (23% of their size). That missed our marks, but beat predicting no change between like cases. HSE06's isotropic hyperfine couplings were a median of 22% from 9 measured ones. That missed our marks, but beat predicting no change between like cases."], "members": [{"member": "25%: a vacancy of Ga, 6.2 Å into the GaN from interface 1, the Ga face, (0001), of GaN under Al₀.₂₅Ga₀.₇₅N (at Ga85, which was bonded to four N), from the valence edge of GaN", "note": "In HSE06 these two charges are never the lowest together. In HSE06's charge +4, +3 and +2 a neighbouring N has moved into the vacant site and left its own, which makes another defect. So a level between such a charge and another joins two different defects. In charge +3 the atoms ended in different forms in HSE06 and r²SCAN, so part of their difference is one of structure. ", "HSE06": 0.97, "HISS": 0.33, "TASK": -0.33, "r²SCAN": -0.03}, {"member": "50%: a vacancy of Ga, 6.2 Å into the GaN from interface 1, the Ga face, (0001), of GaN under Al₀.₅Ga₀.₅N (at Ga85, which was bonded to four N), from the valence edge of GaN", "note": "In HSE06 these two charges are never the lowest together. In HSE06's charge +4, +3 and +2 a neighbouring N has moved into the vacant site and left its own, which makes another defect. So a level between such a charge and another joins two different defects. In charge +4 and +3 the atoms ended in different forms in HSE06 and r²SCAN, so part of their difference is one of structure. ", "HSE06": 0.95, "HISS": 0.33, "TASK": -0.31, "r²SCAN": -0.05}], "agreement": {"margin": 0.05, "HISS against HSE06": {"on_each_member's_sign": {"agree": 2, "disagree": 0}, "on_each_pair's_order": {"agree": 0, "disagree": 0, "too_close_to_tell": 1}, "mean_difference": -0.63, "mean_absolute_difference_as_percent_of_the_mean_size": 65.6, "mean_absolute_difference_in_changes_between_members_as_percent_of_their_mean_size": null}, "TASK against HSE06": {"on_each_member's_sign": {"agree": 0, "disagree": 2}, "on_each_pair's_order": {"agree": 0, "disagree": 0, "too_close_to_tell": 1}, "mean_difference": -1.28, "mean_absolute_difference_as_percent_of_the_mean_size": 133.3, "mean_absolute_difference_in_changes_between_members_as_percent_of_their_mean_size": null}, "r²SCAN against HSE06": {"on_each_member's_sign": {"agree": 0, "disagree": 0, "too_close_to_tell": 2}, "on_each_pair's_order": {"agree": 0, "disagree": 0, "too_close_to_tell": 1}, "mean_difference": -1.0, "mean_absolute_difference_as_percent_of_the_mean_size": 104.2, "mean_absolute_difference_in_changes_between_members_as_percent_of_their_mean_size": null}}}, {"quantity": "the level +1/0, in eV over the valence edge that each member names", "methods_and_checks": ["Plane-wave PAW DFT, with waves that fade out about a cutoff of 510 eV and end at 561, the one k-point (¼, ¼, ¼) and 0.01 eV of Gaussian smearing. The meta-GGA r²SCAN and the screened hybrid HSE06 each relaxed all the atoms, at a fixed lattice. Each cell is a periodic stack of 200 to 350 atoms or so, and a charge's images are corrected for in a model of layered dielectrics. Each charge has the lowest form that a search found near that site with the charge kept at the defect. Where a level lies outside the stack's gap, one of its charges is only metastable, and may lie several eV over a form that gives its carrier to the bands. A layer's band edges are calculated apart, in the same functional on a k-mesh, and lined up by the potential at its inner atoms. They are the bulk material's, and lack a thin layer's confinement, though a monolayer's are those of the lone sheet. A crystal's have r²SCAN's shift from spin–orbit coupling, which nothing else has, and a glass's lie in the tails of its bands. Against 10 measured levels of dangling bonds at Si and SiC under SiO₂, HSE06 was 0.58 eV off on average (28% of the gap). That failed our check, as it did no better between like cases than predicting no change. On Si its +1/0 levels were on average 0.31 eV too low (28%), and its 0/−1 levels 0.13 eV too high (12%). On SiC those of a C adatom over a second-layer C, which may not be the measured centre, were 2.01 eV too high (62%). Against 46 measured levels of main-group defects in bulk crystals, placed in the middle of such stacks' channels, HSE06 gave a value for 43, and was 0.13 eV off on average (7% of the gap). That missed our marks, but beat predicting no change between like cases. Against 24 measured levels of transition metals placed likewise, HSE06 was 0.18 eV off on average (13% of the gap). That passed our check. Against 7 measured valence offsets of heterojunctions, HSE06 was 0.12 eV off on average (23% of their size). That missed our marks, but beat predicting no change between like cases. HSE06's isotropic hyperfine couplings were a median of 22% from 9 measured ones. That missed our marks, but beat predicting no change between like cases."], "members": [{"member": "25%: a vacancy of Ga, 6.2 Å into the GaN from interface 1, the Ga face, (0001), of GaN under Al₀.₂₅Ga₀.₇₅N (at Ga85, which was bonded to four N), from the valence edge of GaN", "note": "In HSE06 these two charges are never the lowest together. In HSE06's charge +4, +3 and +2 a neighbouring N has moved into the vacant site and left its own, which makes another defect. So a level between such a charge and another joins two different defects. In charge +3 the atoms ended in different forms in HSE06 and r²SCAN, so part of their difference is one of structure. ", "HSE06": 0.72, "HISS": 1.35, "TASK": 0.06, "r²SCAN": 0.06}, {"member": "50%: a vacancy of Ga, 6.2 Å into the GaN from interface 1, the Ga face, (0001), of GaN under Al₀.₅Ga₀.₅N (at Ga85, which was bonded to four N), from the valence edge of GaN", "note": "In HSE06 these two charges are never the lowest together. In HSE06's charge +4, +3 and +2 a neighbouring N has moved into the vacant site and left its own, which makes another defect. So a level between such a charge and another joins two different defects. In charge +4 and +3 the atoms ended in different forms in HSE06 and r²SCAN, so part of their difference is one of structure. ", "HSE06": 0.7, "HISS": 1.26, "TASK": 0.06, "r²SCAN": 0.05}], "agreement": {"margin": 0.05, "HISS against HSE06": {"on_each_member's_sign": {"agree": 2, "disagree": 0}, "on_each_pair's_order": {"agree": 0, "disagree": 0, "too_close_to_tell": 1}, "mean_difference": 0.595, "mean_absolute_difference_as_percent_of_the_mean_size": 83.8, "mean_absolute_difference_in_changes_between_members_as_percent_of_their_mean_size": null}, "TASK against HSE06": {"on_each_member's_sign": {"agree": 2, "disagree": 0}, "on_each_pair's_order": {"agree": 0, "disagree": 0, "too_close_to_tell": 1}, "mean_difference": -0.65, "mean_absolute_difference_as_percent_of_the_mean_size": 91.5, "mean_absolute_difference_in_changes_between_members_as_percent_of_their_mean_size": null}, "r²SCAN against HSE06": {"on_each_member's_sign": {"agree": 1, "disagree": 0, "too_close_to_tell": 1}, "on_each_pair's_order": {"agree": 0, "disagree": 0, "too_close_to_tell": 1}, "mean_difference": -0.655, "mean_absolute_difference_as_percent_of_the_mean_size": 92.3, "mean_absolute_difference_in_changes_between_members_as_percent_of_their_mean_size": null}}}, {"quantity": "the level 0/−1, in eV over the valence edge that each member names", "methods_and_checks": ["Plane-wave PAW DFT, with waves that fade out about a cutoff of 510 eV and end at 561, the one k-point (¼, ¼, ¼) and 0.01 eV of Gaussian smearing. The meta-GGA r²SCAN and the screened hybrid HSE06 each relaxed all the atoms, at a fixed lattice. Each cell is a periodic stack of 200 to 350 atoms or so, and a charge's images are corrected for in a model of layered dielectrics. Each charge has the lowest form that a search found near that site with the charge kept at the defect. Where a level lies outside the stack's gap, one of its charges is only metastable, and may lie several eV over a form that gives its carrier to the bands. A layer's band edges are calculated apart, in the same functional on a k-mesh, and lined up by the potential at its inner atoms. They are the bulk material's, and lack a thin layer's confinement, though a monolayer's are those of the lone sheet. A crystal's have r²SCAN's shift from spin–orbit coupling, which nothing else has, and a glass's lie in the tails of its bands. Against 10 measured levels of dangling bonds at Si and SiC under SiO₂, HSE06 was 0.58 eV off on average (28% of the gap). That failed our check, as it did no better between like cases than predicting no change. On Si its +1/0 levels were on average 0.31 eV too low (28%), and its 0/−1 levels 0.13 eV too high (12%). On SiC those of a C adatom over a second-layer C, which may not be the measured centre, were 2.01 eV too high (62%). Against 46 measured levels of main-group defects in bulk crystals, placed in the middle of such stacks' channels, HSE06 gave a value for 43, and was 0.13 eV off on average (7% of the gap). That missed our marks, but beat predicting no change between like cases. Against 24 measured levels of transition metals placed likewise, HSE06 was 0.18 eV off on average (13% of the gap). That passed our check. Against 7 measured valence offsets of heterojunctions, HSE06 was 0.12 eV off on average (23% of their size). That missed our marks, but beat predicting no change between like cases. HSE06's isotropic hyperfine couplings were a median of 22% from 9 measured ones. That missed our marks, but beat predicting no change between like cases."], "members": [{"member": "25%: a vacancy of Ga, 6.2 Å into the GaN from interface 1, the Ga face, (0001), of GaN under Al₀.₂₅Ga₀.₇₅N (at Ga85, which was bonded to four N), from the valence edge of GaN", "note": "In HSE06's charge +4, +3 and +2 a neighbouring N has moved into the vacant site and left its own, which makes another defect. So a level between such a charge and another joins two different defects. In charge +3 the atoms ended in different forms in HSE06 and r²SCAN, so part of their difference is one of structure. ", "HSE06": 1.39, "HISS": 1.74, "TASK": 0.89, "r²SCAN": 0.95}, {"member": "50%: a vacancy of Ga, 6.2 Å into the GaN from interface 1, the Ga face, (0001), of GaN under Al₀.₅Ga₀.₅N (at Ga85, which was bonded to four N), from the valence edge of GaN", "note": "In HSE06's charge +4, +3 and +2 a neighbouring N has moved into the vacant site and left its own, which makes another defect. So a level between such a charge and another joins two different defects. In charge +4 and +3 the atoms ended in different forms in HSE06 and r²SCAN, so part of their difference is one of structure. ", "HSE06": 1.38, "HISS": 1.8, "TASK": 0.86, "r²SCAN": 0.93}], "agreement": {"margin": 0.05, "HISS against HSE06": {"on_each_member's_sign": {"agree": 2, "disagree": 0}, "on_each_pair's_order": {"agree": 0, "disagree": 0, "too_close_to_tell": 1}, "mean_difference": 0.385, "mean_absolute_difference_as_percent_of_the_mean_size": 27.8, "mean_absolute_difference_in_changes_between_members_as_percent_of_their_mean_size": null}, "TASK against HSE06": {"on_each_member's_sign": {"agree": 2, "disagree": 0}, "on_each_pair's_order": {"agree": 0, "disagree": 0, "too_close_to_tell": 1}, "mean_difference": -0.51, "mean_absolute_difference_as_percent_of_the_mean_size": 36.8, "mean_absolute_difference_in_changes_between_members_as_percent_of_their_mean_size": null}, "r²SCAN against HSE06": {"on_each_member's_sign": {"agree": 2, "disagree": 0}, "on_each_pair's_order": {"agree": 0, "disagree": 0, "too_close_to_tell": 1}, "mean_difference": -0.445, "mean_absolute_difference_as_percent_of_the_mean_size": 32.1, "mean_absolute_difference_in_changes_between_members_as_percent_of_their_mean_size": null}}}, {"quantity": "the level −1/−2, in eV over the valence edge that each member names", "methods_and_checks": ["Plane-wave PAW DFT, with waves that fade out about a cutoff of 510 eV and end at 561, the one k-point (¼, ¼, ¼) and 0.01 eV of Gaussian smearing. The meta-GGA r²SCAN and the screened hybrid HSE06 each relaxed all the atoms, at a fixed lattice. Each cell is a periodic stack of 200 to 350 atoms or so, and a charge's images are corrected for in a model of layered dielectrics. Each charge has the lowest form that a search found near that site with the charge kept at the defect. Where a level lies outside the stack's gap, one of its charges is only metastable, and may lie several eV over a form that gives its carrier to the bands. A layer's band edges are calculated apart, in the same functional on a k-mesh, and lined up by the potential at its inner atoms. They are the bulk material's, and lack a thin layer's confinement, though a monolayer's are those of the lone sheet. A crystal's have r²SCAN's shift from spin–orbit coupling, which nothing else has, and a glass's lie in the tails of its bands. Against 10 measured levels of dangling bonds at Si and SiC under SiO₂, HSE06 was 0.58 eV off on average (28% of the gap). That failed our check, as it did no better between like cases than predicting no change. On Si its +1/0 levels were on average 0.31 eV too low (28%), and its 0/−1 levels 0.13 eV too high (12%). On SiC those of a C adatom over a second-layer C, which may not be the measured centre, were 2.01 eV too high (62%). Against 46 measured levels of main-group defects in bulk crystals, placed in the middle of such stacks' channels, HSE06 gave a value for 43, and was 0.13 eV off on average (7% of the gap). That missed our marks, but beat predicting no change between like cases. Against 24 measured levels of transition metals placed likewise, HSE06 was 0.18 eV off on average (13% of the gap). That passed our check. Against 7 measured valence offsets of heterojunctions, HSE06 was 0.12 eV off on average (23% of their size). That missed our marks, but beat predicting no change between like cases. HSE06's isotropic hyperfine couplings were a median of 22% from 9 measured ones. That missed our marks, but beat predicting no change between like cases."], "members": [{"member": "25%: a vacancy of Ga, 6.2 Å into the GaN from interface 1, the Ga face, (0001), of GaN under Al₀.₂₅Ga₀.₇₅N (at Ga85, which was bonded to four N), from the valence edge of GaN", "note": "In HSE06's charge +4, +3 and +2 a neighbouring N has moved into the vacant site and left its own, which makes another defect. So a level between such a charge and another joins two different defects. In charge +3 the atoms ended in different forms in HSE06 and r²SCAN, so part of their difference is one of structure. ", "HSE06": 1.82, "HISS": 2.27, "TASK": 1.31, "r²SCAN": 1.34}, {"member": "50%: a vacancy of Ga, 6.2 Å into the GaN from interface 1, the Ga face, (0001), of GaN under Al₀.₅Ga₀.₅N (at Ga85, which was bonded to four N), from the valence edge of GaN", "note": "In HSE06's charge +4, +3 and +2 a neighbouring N has moved into the vacant site and left its own, which makes another defect. So a level between such a charge and another joins two different defects. In charge +4 and +3 the atoms ended in different forms in HSE06 and r²SCAN, so part of their difference is one of structure. ", "HSE06": 1.82, "HISS": 2.27, "TASK": 1.31, "r²SCAN": 1.34}], "agreement": {"margin": 0.05, "HISS against HSE06": {"on_each_member's_sign": {"agree": 2, "disagree": 0}, "on_each_pair's_order": {"agree": 0, "disagree": 0, "too_close_to_tell": 1}, "mean_difference": 0.45, "mean_absolute_difference_as_percent_of_the_mean_size": 24.7, "mean_absolute_difference_in_changes_between_members_as_percent_of_their_mean_size": null}, "TASK against HSE06": {"on_each_member's_sign": {"agree": 2, "disagree": 0}, "on_each_pair's_order": {"agree": 0, "disagree": 0, "too_close_to_tell": 1}, "mean_difference": -0.51, "mean_absolute_difference_as_percent_of_the_mean_size": 28.0, "mean_absolute_difference_in_changes_between_members_as_percent_of_their_mean_size": null}, "r²SCAN against HSE06": {"on_each_member's_sign": {"agree": 2, "disagree": 0}, "on_each_pair's_order": {"agree": 0, "disagree": 0, "too_close_to_tell": 1}, "mean_difference": -0.48, "mean_absolute_difference_as_percent_of_the_mean_size": 26.4, "mean_absolute_difference_in_changes_between_members_as_percent_of_their_mean_size": null}}}, {"quantity": "the level −2/−3, in eV over the valence edge that each member names", "methods_and_checks": ["Plane-wave PAW DFT, with waves that fade out about a cutoff of 510 eV and end at 561, the one k-point (¼, ¼, ¼) and 0.01 eV of Gaussian smearing. The meta-GGA r²SCAN and the screened hybrid HSE06 each relaxed all the atoms, at a fixed lattice. Each cell is a periodic stack of 200 to 350 atoms or so, and a charge's images are corrected for in a model of layered dielectrics. Each charge has the lowest form that a search found near that site with the charge kept at the defect. Where a level lies outside the stack's gap, one of its charges is only metastable, and may lie several eV over a form that gives its carrier to the bands. A layer's band edges are calculated apart, in the same functional on a k-mesh, and lined up by the potential at its inner atoms. They are the bulk material's, and lack a thin layer's confinement, though a monolayer's are those of the lone sheet. A crystal's have r²SCAN's shift from spin–orbit coupling, which nothing else has, and a glass's lie in the tails of its bands. Against 10 measured levels of dangling bonds at Si and SiC under SiO₂, HSE06 was 0.58 eV off on average (28% of the gap). That failed our check, as it did no better between like cases than predicting no change. On Si its +1/0 levels were on average 0.31 eV too low (28%), and its 0/−1 levels 0.13 eV too high (12%). On SiC those of a C adatom over a second-layer C, which may not be the measured centre, were 2.01 eV too high (62%). Against 46 measured levels of main-group defects in bulk crystals, placed in the middle of such stacks' channels, HSE06 gave a value for 43, and was 0.13 eV off on average (7% of the gap). That missed our marks, but beat predicting no change between like cases. Against 24 measured levels of transition metals placed likewise, HSE06 was 0.18 eV off on average (13% of the gap). That passed our check. Against 7 measured valence offsets of heterojunctions, HSE06 was 0.12 eV off on average (23% of their size). That missed our marks, but beat predicting no change between like cases. HSE06's isotropic hyperfine couplings were a median of 22% from 9 measured ones. That missed our marks, but beat predicting no change between like cases."], "members": [{"member": "25%: a vacancy of Ga, 6.2 Å into the GaN from interface 1, the Ga face, (0001), of GaN under Al₀.₂₅Ga₀.₇₅N (at Ga85, which was bonded to four N), from the valence edge of GaN", "note": "In HSE06's charge +4, +3 and +2 a neighbouring N has moved into the vacant site and left its own, which makes another defect. So a level between such a charge and another joins two different defects. In charge +3 the atoms ended in different forms in HSE06 and r²SCAN, so part of their difference is one of structure. ", "HSE06": 2.23, "HISS": 2.7, "TASK": 1.74, "r²SCAN": 1.75}, {"member": "50%: a vacancy of Ga, 6.2 Å into the GaN from interface 1, the Ga face, (0001), of GaN under Al₀.₅Ga₀.₅N (at Ga85, which was bonded to four N), from the valence edge of GaN", "note": "In HSE06's charge +4, +3 and +2 a neighbouring N has moved into the vacant site and left its own, which makes another defect. So a level between such a charge and another joins two different defects. In charge +4 and +3 the atoms ended in different forms in HSE06 and r²SCAN, so part of their difference is one of structure. ", "HSE06": 2.23, "HISS": 2.7, "TASK": 1.74, "r²SCAN": 1.75}], "agreement": {"margin": 0.05, "HISS against HSE06": {"on_each_member's_sign": {"agree": 2, "disagree": 0}, "on_each_pair's_order": {"agree": 0, "disagree": 0, "too_close_to_tell": 1}, "mean_difference": 0.47, "mean_absolute_difference_as_percent_of_the_mean_size": 21.1, "mean_absolute_difference_in_changes_between_members_as_percent_of_their_mean_size": null}, "TASK against HSE06": {"on_each_member's_sign": {"agree": 2, "disagree": 0}, "on_each_pair's_order": {"agree": 0, "disagree": 0, "too_close_to_tell": 1}, "mean_difference": -0.49, "mean_absolute_difference_as_percent_of_the_mean_size": 22.0, "mean_absolute_difference_in_changes_between_members_as_percent_of_their_mean_size": null}, "r²SCAN against HSE06": {"on_each_member's_sign": {"agree": 2, "disagree": 0}, "on_each_pair's_order": {"agree": 0, "disagree": 0, "too_close_to_tell": 1}, "mean_difference": -0.48, "mean_absolute_difference_as_percent_of_the_mean_size": 21.5, "mean_absolute_difference_in_changes_between_members_as_percent_of_their_mean_size": null}}}, {"quantity": "the formation energy of charge +4, in eV, with atoms exchanged with their elements and the Fermi level at the valence edge that each member names", "methods_and_checks": ["Plane-wave PAW DFT, with waves that fade out about a cutoff of 510 eV and end at 561, the one k-point (¼, ¼, ¼) and 0.01 eV of Gaussian smearing. The meta-GGA r²SCAN and the screened hybrid HSE06 each relaxed all the atoms, at a fixed lattice. Each cell is a periodic stack of 200 to 350 atoms or so, and a charge's images are corrected for in a model of layered dielectrics. Each charge has the lowest form that a search found near that site with the charge kept at the defect. Where a level lies outside the stack's gap, one of its charges is only metastable, and may lie several eV over a form that gives its carrier to the bands. A layer's band edges are calculated apart, in the same functional on a k-mesh, and lined up by the potential at its inner atoms. They are the bulk material's, and lack a thin layer's confinement, though a monolayer's are those of the lone sheet. A crystal's have r²SCAN's shift from spin–orbit coupling, which nothing else has, and a glass's lie in the tails of its bands. Against 10 measured levels of dangling bonds at Si and SiC under SiO₂, HSE06 was 0.58 eV off on average (28% of the gap). That failed our check, as it did no better between like cases than predicting no change. On Si its +1/0 levels were on average 0.31 eV too low (28%), and its 0/−1 levels 0.13 eV too high (12%). On SiC those of a C adatom over a second-layer C, which may not be the measured centre, were 2.01 eV too high (62%). Against 46 measured levels of main-group defects in bulk crystals, placed in the middle of such stacks' channels, HSE06 gave a value for 43, and was 0.13 eV off on average (7% of the gap). That missed our marks, but beat predicting no change between like cases. Against 24 measured levels of transition metals placed likewise, HSE06 was 0.18 eV off on average (13% of the gap). That passed our check. Against 7 measured valence offsets of heterojunctions, HSE06 was 0.12 eV off on average (23% of their size). That missed our marks, but beat predicting no change between like cases. HSE06's isotropic hyperfine couplings were a median of 22% from 9 measured ones. That missed our marks, but beat predicting no change between like cases."], "members": [{"member": "25%: a vacancy of Ga, 6.2 Å into the GaN from interface 1, the Ga face, (0001), of GaN under Al₀.₂₅Ga₀.₇₅N (at Ga85, which was bonded to four N), from the valence edge of GaN", "note": "In HSE06's charge +4, +3 and +2 a neighbouring N has moved into the vacant site and left its own, which makes another defect. So a level between such a charge and another joins two different defects. In charge +3 the atoms ended in different forms in HSE06 and r²SCAN, so part of their difference is one of structure. ", "HSE06": 5.2, "HISS": 4.32, "r²SCAN": 7.49}, {"member": "50%: a vacancy of Ga, 6.2 Å into the GaN from interface 1, the Ga face, (0001), of GaN under Al₀.₅Ga₀.₅N (at Ga85, which was bonded to four N), from the valence edge of GaN", "note": "In HSE06's charge +4, +3 and +2 a neighbouring N has moved into the vacant site and left its own, which makes another defect. So a level between such a charge and another joins two different defects. In charge +4 and +3 the atoms ended in different forms in HSE06 and r²SCAN, so part of their difference is one of structure. ", "HSE06": 5.09, "HISS": 4.44, "r²SCAN": 7.51}], "agreement": {"margin": 0.05, "all methods": {"on_each_member's_sign": {"agree": 2, "disagree": 0}, "on_each_pair's_order": {"agree": 0, "disagree": 1}}, "HISS against HSE06": {"on_each_member's_sign": {"agree": 2, "disagree": 0}, "on_each_pair's_order": {"agree": 0, "disagree": 1}, "mean_difference": -0.765, "mean_absolute_difference_as_percent_of_the_mean_size": 14.9, "mean_absolute_difference_in_changes_between_members_as_percent_of_their_mean_size": 209.1}, "r²SCAN against HSE06": {"on_each_member's_sign": {"agree": 2, "disagree": 0}, "on_each_pair's_order": {"agree": 0, "disagree": 0, "too_close_to_tell": 1}, "mean_difference": 2.35, "mean_absolute_difference_as_percent_of_the_mean_size": 45.8, "mean_absolute_difference_in_changes_between_members_as_percent_of_their_mean_size": 118.2}}}, {"quantity": "the formation energy of charge +3, in eV, with atoms exchanged with their elements and the Fermi level at the valence edge that each member names", "methods_and_checks": ["Plane-wave PAW DFT, with waves that fade out about a cutoff of 510 eV and end at 561, the one k-point (¼, ¼, ¼) and 0.01 eV of Gaussian smearing. The meta-GGA r²SCAN and the screened hybrid HSE06 each relaxed all the atoms, at a fixed lattice. Each cell is a periodic stack of 200 to 350 atoms or so, and a charge's images are corrected for in a model of layered dielectrics. Each charge has the lowest form that a search found near that site with the charge kept at the defect. Where a level lies outside the stack's gap, one of its charges is only metastable, and may lie several eV over a form that gives its carrier to the bands. A layer's band edges are calculated apart, in the same functional on a k-mesh, and lined up by the potential at its inner atoms. They are the bulk material's, and lack a thin layer's confinement, though a monolayer's are those of the lone sheet. A crystal's have r²SCAN's shift from spin–orbit coupling, which nothing else has, and a glass's lie in the tails of its bands. Against 10 measured levels of dangling bonds at Si and SiC under SiO₂, HSE06 was 0.58 eV off on average (28% of the gap). That failed our check, as it did no better between like cases than predicting no change. On Si its +1/0 levels were on average 0.31 eV too low (28%), and its 0/−1 levels 0.13 eV too high (12%). On SiC those of a C adatom over a second-layer C, which may not be the measured centre, were 2.01 eV too high (62%). Against 46 measured levels of main-group defects in bulk crystals, placed in the middle of such stacks' channels, HSE06 gave a value for 43, and was 0.13 eV off on average (7% of the gap). That missed our marks, but beat predicting no change between like cases. Against 24 measured levels of transition metals placed likewise, HSE06 was 0.18 eV off on average (13% of the gap). That passed our check. Against 7 measured valence offsets of heterojunctions, HSE06 was 0.12 eV off on average (23% of their size). That missed our marks, but beat predicting no change between like cases. HSE06's isotropic hyperfine couplings were a median of 22% from 9 measured ones. That missed our marks, but beat predicting no change between like cases."], "members": [{"member": "25%: a vacancy of Ga, 6.2 Å into the GaN from interface 1, the Ga face, (0001), of GaN under Al₀.₂₅Ga₀.₇₅N (at Ga85, which was bonded to four N), from the valence edge of GaN", "note": "In HSE06's charge +4, +3 and +2 a neighbouring N has moved into the vacant site and left its own, which makes another defect. So a level between such a charge and another joins two different defects. In charge +3 the atoms ended in different forms in HSE06 and r²SCAN, so part of their difference is one of structure. ", "HSE06": 5.29, "HISS": 5.01, "r²SCAN": 7.09}, {"member": "50%: a vacancy of Ga, 6.2 Å into the GaN from interface 1, the Ga face, (0001), of GaN under Al₀.₅Ga₀.₅N (at Ga85, which was bonded to four N), from the valence edge of GaN", "note": "In HSE06's charge +4, +3 and +2 a neighbouring N has moved into the vacant site and left its own, which makes another defect. So a level between such a charge and another joins two different defects. In charge +4 and +3 the atoms ended in different forms in HSE06 and r²SCAN, so part of their difference is one of structure. ", "HSE06": 5.28, "HISS": 4.99, "r²SCAN": 7.11}], "agreement": {"margin": 0.05, "all methods": {"on_each_member's_sign": {"agree": 2, "disagree": 0}, "on_each_pair's_order": {"agree": 0, "disagree": 0, "too_close_to_tell": 1}}, "HISS against HSE06": {"on_each_member's_sign": {"agree": 2, "disagree": 0}, "on_each_pair's_order": {"agree": 0, "disagree": 0, "too_close_to_tell": 1}, "mean_difference": -0.285, "mean_absolute_difference_as_percent_of_the_mean_size": 5.4, "mean_absolute_difference_in_changes_between_members_as_percent_of_their_mean_size": null}, "r²SCAN against HSE06": {"on_each_member's_sign": {"agree": 2, "disagree": 0}, "on_each_pair's_order": {"agree": 0, "disagree": 0, "too_close_to_tell": 1}, "mean_difference": 1.81, "mean_absolute_difference_as_percent_of_the_mean_size": 34.3, "mean_absolute_difference_in_changes_between_members_as_percent_of_their_mean_size": null}}}, {"quantity": "the formation energy of charge +2, in eV, with atoms exchanged with their elements and the Fermi level at the valence edge that each member names", "methods_and_checks": ["Plane-wave PAW DFT, with waves that fade out about a cutoff of 510 eV and end at 561, the one k-point (¼, ¼, ¼) and 0.01 eV of Gaussian smearing. The meta-GGA r²SCAN and the screened hybrid HSE06 each relaxed all the atoms, at a fixed lattice. Each cell is a periodic stack of 200 to 350 atoms or so, and a charge's images are corrected for in a model of layered dielectrics. Each charge has the lowest form that a search found near that site with the charge kept at the defect. Where a level lies outside the stack's gap, one of its charges is only metastable, and may lie several eV over a form that gives its carrier to the bands. A layer's band edges are calculated apart, in the same functional on a k-mesh, and lined up by the potential at its inner atoms. They are the bulk material's, and lack a thin layer's confinement, though a monolayer's are those of the lone sheet. A crystal's have r²SCAN's shift from spin–orbit coupling, which nothing else has, and a glass's lie in the tails of its bands. Against 10 measured levels of dangling bonds at Si and SiC under SiO₂, HSE06 was 0.58 eV off on average (28% of the gap). That failed our check, as it did no better between like cases than predicting no change. On Si its +1/0 levels were on average 0.31 eV too low (28%), and its 0/−1 levels 0.13 eV too high (12%). On SiC those of a C adatom over a second-layer C, which may not be the measured centre, were 2.01 eV too high (62%). Against 46 measured levels of main-group defects in bulk crystals, placed in the middle of such stacks' channels, HSE06 gave a value for 43, and was 0.13 eV off on average (7% of the gap). That missed our marks, but beat predicting no change between like cases. Against 24 measured levels of transition metals placed likewise, HSE06 was 0.18 eV off on average (13% of the gap). That passed our check. Against 7 measured valence offsets of heterojunctions, HSE06 was 0.12 eV off on average (23% of their size). That missed our marks, but beat predicting no change between like cases. HSE06's isotropic hyperfine couplings were a median of 22% from 9 measured ones. That missed our marks, but beat predicting no change between like cases."], "members": [{"member": "25%: a vacancy of Ga, 6.2 Å into the GaN from interface 1, the Ga face, (0001), of GaN under Al₀.₂₅Ga₀.₇₅N (at Ga85, which was bonded to four N), from the valence edge of GaN", "note": "In HSE06's charge +4, +3 and +2 a neighbouring N has moved into the vacant site and left its own, which makes another defect. So a level between such a charge and another joins two different defects. In charge +3 the atoms ended in different forms in HSE06 and r²SCAN, so part of their difference is one of structure. ", "HSE06": 6.18, "HISS": 6.37, "r²SCAN": 7.42}, {"member": "50%: a vacancy of Ga, 6.2 Å into the GaN from interface 1, the Ga face, (0001), of GaN under Al₀.₅Ga₀.₅N (at Ga85, which was bonded to four N), from the valence edge of GaN", "note": "In HSE06's charge +4, +3 and +2 a neighbouring N has moved into the vacant site and left its own, which makes another defect. So a level between such a charge and another joins two different defects. In charge +4 and +3 the atoms ended in different forms in HSE06 and r²SCAN, so part of their difference is one of structure. ", "HSE06": 6.19, "HISS": 6.37, "r²SCAN": 7.44}], "agreement": {"margin": 0.05, "all methods": {"on_each_member's_sign": {"agree": 2, "disagree": 0}, "on_each_pair's_order": {"agree": 0, "disagree": 0, "too_close_to_tell": 1}}, "HISS against HSE06": {"on_each_member's_sign": {"agree": 2, "disagree": 0}, "on_each_pair's_order": {"agree": 0, "disagree": 0, "too_close_to_tell": 1}, "mean_difference": 0.185, "mean_absolute_difference_as_percent_of_the_mean_size": 3.0, "mean_absolute_difference_in_changes_between_members_as_percent_of_their_mean_size": null}, "r²SCAN against HSE06": {"on_each_member's_sign": {"agree": 2, "disagree": 0}, "on_each_pair's_order": {"agree": 0, "disagree": 0, "too_close_to_tell": 1}, "mean_difference": 1.25, "mean_absolute_difference_as_percent_of_the_mean_size": 20.1, "mean_absolute_difference_in_changes_between_members_as_percent_of_their_mean_size": null}}}, {"quantity": "the formation energy of charge +1, in eV, with atoms exchanged with their elements and the Fermi level at the valence edge that each member names", "methods_and_checks": ["Plane-wave PAW DFT, with waves that fade out about a cutoff of 510 eV and end at 561, the one k-point (¼, ¼, ¼) and 0.01 eV of Gaussian smearing. The meta-GGA r²SCAN and the screened hybrid HSE06 each relaxed all the atoms, at a fixed lattice. Each cell is a periodic stack of 200 to 350 atoms or so, and a charge's images are corrected for in a model of layered dielectrics. Each charge has the lowest form that a search found near that site with the charge kept at the defect. Where a level lies outside the stack's gap, one of its charges is only metastable, and may lie several eV over a form that gives its carrier to the bands. A layer's band edges are calculated apart, in the same functional on a k-mesh, and lined up by the potential at its inner atoms. They are the bulk material's, and lack a thin layer's confinement, though a monolayer's are those of the lone sheet. A crystal's have r²SCAN's shift from spin–orbit coupling, which nothing else has, and a glass's lie in the tails of its bands. Against 10 measured levels of dangling bonds at Si and SiC under SiO₂, HSE06 was 0.58 eV off on average (28% of the gap). That failed our check, as it did no better between like cases than predicting no change. On Si its +1/0 levels were on average 0.31 eV too low (28%), and its 0/−1 levels 0.13 eV too high (12%). On SiC those of a C adatom over a second-layer C, which may not be the measured centre, were 2.01 eV too high (62%). Against 46 measured levels of main-group defects in bulk crystals, placed in the middle of such stacks' channels, HSE06 gave a value for 43, and was 0.13 eV off on average (7% of the gap). That missed our marks, but beat predicting no change between like cases. Against 24 measured levels of transition metals placed likewise, HSE06 was 0.18 eV off on average (13% of the gap). That passed our check. Against 7 measured valence offsets of heterojunctions, HSE06 was 0.12 eV off on average (23% of their size). That missed our marks, but beat predicting no change between like cases. HSE06's isotropic hyperfine couplings were a median of 22% from 9 measured ones. That missed our marks, but beat predicting no change between like cases."], "members": [{"member": "25%: a vacancy of Ga, 6.2 Å into the GaN from interface 1, the Ga face, (0001), of GaN under Al₀.₂₅Ga₀.₇₅N (at Ga85, which was bonded to four N), from the valence edge of GaN", "note": "In HSE06's charge +4, +3 and +2 a neighbouring N has moved into the vacant site and left its own, which makes another defect. So a level between such a charge and another joins two different defects. In charge +3 the atoms ended in different forms in HSE06 and r²SCAN, so part of their difference is one of structure. ", "HSE06": 7.14, "HISS": 6.7, "r²SCAN": 7.39}, {"member": "50%: a vacancy of Ga, 6.2 Å into the GaN from interface 1, the Ga face, (0001), of GaN under Al₀.₅Ga₀.₅N (at Ga85, which was bonded to four N), from the valence edge of GaN", "note": "In HSE06's charge +4, +3 and +2 a neighbouring N has moved into the vacant site and left its own, which makes another defect. So a level between such a charge and another joins two different defects. In charge +4 and +3 the atoms ended in different forms in HSE06 and r²SCAN, so part of their difference is one of structure. ", "HSE06": 7.14, "HISS": 6.7, "r²SCAN": 7.4}], "agreement": {"margin": 0.05, "all methods": {"on_each_member's_sign": {"agree": 2, "disagree": 0}, "on_each_pair's_order": {"agree": 0, "disagree": 0, "too_close_to_tell": 1}}, "HISS against HSE06": {"on_each_member's_sign": {"agree": 2, "disagree": 0}, "on_each_pair's_order": {"agree": 0, "disagree": 0, "too_close_to_tell": 1}, "mean_difference": -0.44, "mean_absolute_difference_as_percent_of_the_mean_size": 6.2, "mean_absolute_difference_in_changes_between_members_as_percent_of_their_mean_size": null}, "r²SCAN against HSE06": {"on_each_member's_sign": {"agree": 2, "disagree": 0}, "on_each_pair's_order": {"agree": 0, "disagree": 0, "too_close_to_tell": 1}, "mean_difference": 0.255, "mean_absolute_difference_as_percent_of_the_mean_size": 3.6, "mean_absolute_difference_in_changes_between_members_as_percent_of_their_mean_size": null}}}, {"quantity": "the formation energy of charge 0, in eV, with atoms exchanged with their elements", "methods_and_checks": ["Plane-wave PAW DFT, with waves that fade out about a cutoff of 510 eV and end at 561, the one k-point (¼, ¼, ¼) and 0.01 eV of Gaussian smearing. The meta-GGA r²SCAN and the screened hybrid HSE06 each relaxed all the atoms, at a fixed lattice. Each cell is a periodic stack of 200 to 350 atoms or so, and a charge's images are corrected for in a model of layered dielectrics. Each charge has the lowest form that a search found near that site with the charge kept at the defect. Where a level lies outside the stack's gap, one of its charges is only metastable, and may lie several eV over a form that gives its carrier to the bands. A layer's band edges are calculated apart, in the same functional on a k-mesh, and lined up by the potential at its inner atoms. They are the bulk material's, and lack a thin layer's confinement, though a monolayer's are those of the lone sheet. A crystal's have r²SCAN's shift from spin–orbit coupling, which nothing else has, and a glass's lie in the tails of its bands. Against 10 measured levels of dangling bonds at Si and SiC under SiO₂, HSE06 was 0.58 eV off on average (28% of the gap). That failed our check, as it did no better between like cases than predicting no change. On Si its +1/0 levels were on average 0.31 eV too low (28%), and its 0/−1 levels 0.13 eV too high (12%). On SiC those of a C adatom over a second-layer C, which may not be the measured centre, were 2.01 eV too high (62%). Against 46 measured levels of main-group defects in bulk crystals, placed in the middle of such stacks' channels, HSE06 gave a value for 43, and was 0.13 eV off on average (7% of the gap). That missed our marks, but beat predicting no change between like cases. Against 24 measured levels of transition metals placed likewise, HSE06 was 0.18 eV off on average (13% of the gap). That passed our check. Against 7 measured valence offsets of heterojunctions, HSE06 was 0.12 eV off on average (23% of their size). That missed our marks, but beat predicting no change between like cases. HSE06's isotropic hyperfine couplings were a median of 22% from 9 measured ones. That missed our marks, but beat predicting no change between like cases."], "members": [{"member": "25%: a vacancy of Ga, 6.2 Å into the GaN from interface 1, the Ga face, (0001), of GaN under Al₀.₂₅Ga₀.₇₅N (at Ga85, which was bonded to four N), from the valence edge of GaN", "note": "In HSE06's charge +4, +3 and +2 a neighbouring N has moved into the vacant site and left its own, which makes another defect. So a level between such a charge and another joins two different defects. In charge +3 the atoms ended in different forms in HSE06 and r²SCAN, so part of their difference is one of structure. ", "HSE06": 7.86, "HISS": 8.05, "r²SCAN": 7.45}, {"member": "50%: a vacancy of Ga, 6.2 Å into the GaN from interface 1, the Ga face, (0001), of GaN under Al₀.₅Ga₀.₅N (at Ga85, which was bonded to four N), from the valence edge of GaN", "note": "In HSE06's charge +4, +3 and +2 a neighbouring N has moved into the vacant site and left its own, which makes another defect. So a level between such a charge and another joins two different defects. In charge +4 and +3 the atoms ended in different forms in HSE06 and r²SCAN, so part of their difference is one of structure. ", "HSE06": 7.84, "HISS": 7.96, "r²SCAN": 7.45}], "agreement": {"margin": 0.05, "all methods": {"on_each_member's_sign": {"agree": 2, "disagree": 0}, "on_each_pair's_order": {"agree": 0, "disagree": 0, "too_close_to_tell": 1}}, "HISS against HSE06": {"on_each_member's_sign": {"agree": 2, "disagree": 0}, "on_each_pair's_order": {"agree": 0, "disagree": 0, "too_close_to_tell": 1}, "mean_difference": 0.155, "mean_absolute_difference_as_percent_of_the_mean_size": 2.0, "mean_absolute_difference_in_changes_between_members_as_percent_of_their_mean_size": null}, "r²SCAN against HSE06": {"on_each_member's_sign": {"agree": 2, "disagree": 0}, "on_each_pair's_order": {"agree": 0, "disagree": 0, "too_close_to_tell": 1}, "mean_difference": -0.4, "mean_absolute_difference_as_percent_of_the_mean_size": 5.1, "mean_absolute_difference_in_changes_between_members_as_percent_of_their_mean_size": null}}}, {"quantity": "the formation energy of charge −1, in eV, with atoms exchanged with their elements and the Fermi level at the valence edge that each member names", "methods_and_checks": ["Plane-wave PAW DFT, with waves that fade out about a cutoff of 510 eV and end at 561, the one k-point (¼, ¼, ¼) and 0.01 eV of Gaussian smearing. The meta-GGA r²SCAN and the screened hybrid HSE06 each relaxed all the atoms, at a fixed lattice. Each cell is a periodic stack of 200 to 350 atoms or so, and a charge's images are corrected for in a model of layered dielectrics. Each charge has the lowest form that a search found near that site with the charge kept at the defect. Where a level lies outside the stack's gap, one of its charges is only metastable, and may lie several eV over a form that gives its carrier to the bands. A layer's band edges are calculated apart, in the same functional on a k-mesh, and lined up by the potential at its inner atoms. They are the bulk material's, and lack a thin layer's confinement, though a monolayer's are those of the lone sheet. A crystal's have r²SCAN's shift from spin–orbit coupling, which nothing else has, and a glass's lie in the tails of its bands. Against 10 measured levels of dangling bonds at Si and SiC under SiO₂, HSE06 was 0.58 eV off on average (28% of the gap). That failed our check, as it did no better between like cases than predicting no change. On Si its +1/0 levels were on average 0.31 eV too low (28%), and its 0/−1 levels 0.13 eV too high (12%). On SiC those of a C adatom over a second-layer C, which may not be the measured centre, were 2.01 eV too high (62%). Against 46 measured levels of main-group defects in bulk crystals, placed in the middle of such stacks' channels, HSE06 gave a value for 43, and was 0.13 eV off on average (7% of the gap). That missed our marks, but beat predicting no change between like cases. Against 24 measured levels of transition metals placed likewise, HSE06 was 0.18 eV off on average (13% of the gap). That passed our check. Against 7 measured valence offsets of heterojunctions, HSE06 was 0.12 eV off on average (23% of their size). That missed our marks, but beat predicting no change between like cases. HSE06's isotropic hyperfine couplings were a median of 22% from 9 measured ones. That missed our marks, but beat predicting no change between like cases."], "members": [{"member": "25%: a vacancy of Ga, 6.2 Å into the GaN from interface 1, the Ga face, (0001), of GaN under Al₀.₂₅Ga₀.₇₅N (at Ga85, which was bonded to four N), from the valence edge of GaN", "note": "In HSE06's charge +4, +3 and +2 a neighbouring N has moved into the vacant site and left its own, which makes another defect. So a level between such a charge and another joins two different defects. In charge +3 the atoms ended in different forms in HSE06 and r²SCAN, so part of their difference is one of structure. ", "HSE06": 9.25, "HISS": 9.79, "r²SCAN": 8.4}, {"member": "50%: a vacancy of Ga, 6.2 Å into the GaN from interface 1, the Ga face, (0001), of GaN under Al₀.₅Ga₀.₅N (at Ga85, which was bonded to four N), from the valence edge of GaN", "note": "In HSE06's charge +4, +3 and +2 a neighbouring N has moved into the vacant site and left its own, which makes another defect. So a level between such a charge and another joins two different defects. In charge +4 and +3 the atoms ended in different forms in HSE06 and r²SCAN, so part of their difference is one of structure. ", "HSE06": 9.22, "HISS": 9.76, "r²SCAN": 8.37}], "agreement": {"margin": 0.05, "all methods": {"on_each_member's_sign": {"agree": 2, "disagree": 0}, "on_each_pair's_order": {"agree": 0, "disagree": 0, "too_close_to_tell": 1}}, "HISS against HSE06": {"on_each_member's_sign": {"agree": 2, "disagree": 0}, "on_each_pair's_order": {"agree": 0, "disagree": 0, "too_close_to_tell": 1}, "mean_difference": 0.54, "mean_absolute_difference_as_percent_of_the_mean_size": 5.8, "mean_absolute_difference_in_changes_between_members_as_percent_of_their_mean_size": null}, "r²SCAN against HSE06": {"on_each_member's_sign": {"agree": 2, "disagree": 0}, "on_each_pair's_order": {"agree": 0, "disagree": 0, "too_close_to_tell": 1}, "mean_difference": -0.85, "mean_absolute_difference_as_percent_of_the_mean_size": 9.2, "mean_absolute_difference_in_changes_between_members_as_percent_of_their_mean_size": null}}}, {"quantity": "the formation energy of charge −2, in eV, with atoms exchanged with their elements and the Fermi level at the valence edge that each member names", "methods_and_checks": ["Plane-wave PAW DFT, with waves that fade out about a cutoff of 510 eV and end at 561, the one k-point (¼, ¼, ¼) and 0.01 eV of Gaussian smearing. The meta-GGA r²SCAN and the screened hybrid HSE06 each relaxed all the atoms, at a fixed lattice. Each cell is a periodic stack of 200 to 350 atoms or so, and a charge's images are corrected for in a model of layered dielectrics. Each charge has the lowest form that a search found near that site with the charge kept at the defect. Where a level lies outside the stack's gap, one of its charges is only metastable, and may lie several eV over a form that gives its carrier to the bands. A layer's band edges are calculated apart, in the same functional on a k-mesh, and lined up by the potential at its inner atoms. They are the bulk material's, and lack a thin layer's confinement, though a monolayer's are those of the lone sheet. A crystal's have r²SCAN's shift from spin–orbit coupling, which nothing else has, and a glass's lie in the tails of its bands. Against 10 measured levels of dangling bonds at Si and SiC under SiO₂, HSE06 was 0.58 eV off on average (28% of the gap). That failed our check, as it did no better between like cases than predicting no change. On Si its +1/0 levels were on average 0.31 eV too low (28%), and its 0/−1 levels 0.13 eV too high (12%). On SiC those of a C adatom over a second-layer C, which may not be the measured centre, were 2.01 eV too high (62%). Against 46 measured levels of main-group defects in bulk crystals, placed in the middle of such stacks' channels, HSE06 gave a value for 43, and was 0.13 eV off on average (7% of the gap). That missed our marks, but beat predicting no change between like cases. Against 24 measured levels of transition metals placed likewise, HSE06 was 0.18 eV off on average (13% of the gap). That passed our check. Against 7 measured valence offsets of heterojunctions, HSE06 was 0.12 eV off on average (23% of their size). That missed our marks, but beat predicting no change between like cases. HSE06's isotropic hyperfine couplings were a median of 22% from 9 measured ones. That missed our marks, but beat predicting no change between like cases."], "members": [{"member": "25%: a vacancy of Ga, 6.2 Å into the GaN from interface 1, the Ga face, (0001), of GaN under Al₀.₂₅Ga₀.₇₅N (at Ga85, which was bonded to four N), from the valence edge of GaN", "note": "In HSE06's charge +4, +3 and +2 a neighbouring N has moved into the vacant site and left its own, which makes another defect. So a level between such a charge and another joins two different defects. In charge +3 the atoms ended in different forms in HSE06 and r²SCAN, so part of their difference is one of structure. ", "HSE06": 11.07, "HISS": 12.06, "r²SCAN": 9.74}, {"member": "50%: a vacancy of Ga, 6.2 Å into the GaN from interface 1, the Ga face, (0001), of GaN under Al₀.₅Ga₀.₅N (at Ga85, which was bonded to four N), from the valence edge of GaN", "note": "In HSE06's charge +4, +3 and +2 a neighbouring N has moved into the vacant site and left its own, which makes another defect. So a level between such a charge and another joins two different defects. In charge +4 and +3 the atoms ended in different forms in HSE06 and r²SCAN, so part of their difference is one of structure. ", "HSE06": 11.04, "HISS": 12.04, "r²SCAN": 9.71}], "agreement": {"margin": 0.05, "all methods": {"on_each_member's_sign": {"agree": 2, "disagree": 0}, "on_each_pair's_order": {"agree": 0, "disagree": 0, "too_close_to_tell": 1}}, "HISS against HSE06": {"on_each_member's_sign": {"agree": 2, "disagree": 0}, "on_each_pair's_order": {"agree": 0, "disagree": 0, "too_close_to_tell": 1}, "mean_difference": 0.995, "mean_absolute_difference_as_percent_of_the_mean_size": 9.0, "mean_absolute_difference_in_changes_between_members_as_percent_of_their_mean_size": null}, "r²SCAN against HSE06": {"on_each_member's_sign": {"agree": 2, "disagree": 0}, "on_each_pair's_order": {"agree": 0, "disagree": 0, "too_close_to_tell": 1}, "mean_difference": -1.33, "mean_absolute_difference_as_percent_of_the_mean_size": 12.0, "mean_absolute_difference_in_changes_between_members_as_percent_of_their_mean_size": null}}}, {"quantity": "the formation energy of charge −3, in eV, with atoms exchanged with their elements and the Fermi level at the valence edge that each member names", "methods_and_checks": ["Plane-wave PAW DFT, with waves that fade out about a cutoff of 510 eV and end at 561, the one k-point (¼, ¼, ¼) and 0.01 eV of Gaussian smearing. The meta-GGA r²SCAN and the screened hybrid HSE06 each relaxed all the atoms, at a fixed lattice. Each cell is a periodic stack of 200 to 350 atoms or so, and a charge's images are corrected for in a model of layered dielectrics. Each charge has the lowest form that a search found near that site with the charge kept at the defect. Where a level lies outside the stack's gap, one of its charges is only metastable, and may lie several eV over a form that gives its carrier to the bands. A layer's band edges are calculated apart, in the same functional on a k-mesh, and lined up by the potential at its inner atoms. They are the bulk material's, and lack a thin layer's confinement, though a monolayer's are those of the lone sheet. A crystal's have r²SCAN's shift from spin–orbit coupling, which nothing else has, and a glass's lie in the tails of its bands. Against 10 measured levels of dangling bonds at Si and SiC under SiO₂, HSE06 was 0.58 eV off on average (28% of the gap). That failed our check, as it did no better between like cases than predicting no change. On Si its +1/0 levels were on average 0.31 eV too low (28%), and its 0/−1 levels 0.13 eV too high (12%). On SiC those of a C adatom over a second-layer C, which may not be the measured centre, were 2.01 eV too high (62%). Against 46 measured levels of main-group defects in bulk crystals, placed in the middle of such stacks' channels, HSE06 gave a value for 43, and was 0.13 eV off on average (7% of the gap). That missed our marks, but beat predicting no change between like cases. Against 24 measured levels of transition metals placed likewise, HSE06 was 0.18 eV off on average (13% of the gap). That passed our check. Against 7 measured valence offsets of heterojunctions, HSE06 was 0.12 eV off on average (23% of their size). That missed our marks, but beat predicting no change between like cases. HSE06's isotropic hyperfine couplings were a median of 22% from 9 measured ones. That missed our marks, but beat predicting no change between like cases."], "members": [{"member": "25%: a vacancy of Ga, 6.2 Å into the GaN from interface 1, the Ga face, (0001), of GaN under Al₀.₂₅Ga₀.₇₅N (at Ga85, which was bonded to four N), from the valence edge of GaN", "note": "In HSE06's charge +4, +3 and +2 a neighbouring N has moved into the vacant site and left its own, which makes another defect. So a level between such a charge and another joins two different defects. In charge +3 the atoms ended in different forms in HSE06 and r²SCAN, so part of their difference is one of structure. ", "HSE06": 13.3, "HISS": 14.76, "r²SCAN": 11.49}, {"member": "50%: a vacancy of Ga, 6.2 Å into the GaN from interface 1, the Ga face, (0001), of GaN under Al₀.₅Ga₀.₅N (at Ga85, which was bonded to four N), from the valence edge of GaN", "note": "In HSE06's charge +4, +3 and +2 a neighbouring N has moved into the vacant site and left its own, which makes another defect. So a level between such a charge and another joins two different defects. In charge +4 and +3 the atoms ended in different forms in HSE06 and r²SCAN, so part of their difference is one of structure. ", "HSE06": 13.27, "HISS": 14.74, "r²SCAN": 11.46}], "agreement": {"margin": 0.05, "all methods": {"on_each_member's_sign": {"agree": 2, "disagree": 0}, "on_each_pair's_order": {"agree": 0, "disagree": 0, "too_close_to_tell": 1}}, "HISS against HSE06": {"on_each_member's_sign": {"agree": 2, "disagree": 0}, "on_each_pair's_order": {"agree": 0, "disagree": 0, "too_close_to_tell": 1}, "mean_difference": 1.46, "mean_absolute_difference_as_percent_of_the_mean_size": 11.0, "mean_absolute_difference_in_changes_between_members_as_percent_of_their_mean_size": null}, "r²SCAN against HSE06": {"on_each_member's_sign": {"agree": 2, "disagree": 0}, "on_each_pair's_order": {"agree": 0, "disagree": 0, "too_close_to_tell": 1}, "mean_difference": -1.81, "mean_absolute_difference_as_percent_of_the_mean_size": 13.6, "mean_absolute_difference_in_changes_between_members_as_percent_of_their_mean_size": null}}}]}